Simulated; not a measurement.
{"formula": "CaCdSbI", "space_group": "R-3m", "property": "relaxed structure and formation energy", "method": {"name": "r²SCAN+rVV10", "program": "dft", "known_error": "On layered crystals in our tests, it missed measured formation enthalpies by 0.08 eV per atom and volumes by 1.9% on average. Its competing phases and elements may have used any of our builds. Put on one zero, their energies agreed within 0.13 meV per atom in nine of ten, but about one magnetic run in fifty ended in another state."}, "notes": ["A learned potential took the relaxation's first steps, and DFT finished it. No distortion of lower symmetry was looked for, except any that an order of spins or orbitals brings, so the crystal may be unstable against one.", "The values with spin–orbit coupling rest on a further run, with no atom moved. All the others leave it out.", "The hull is built from a list of measured and predicted phases of these elements, in the same method. Most of those were relaxed by a learned potential and then loosely by DFT, which in a few left the potential's cell as it was.", "Our list of phases has no other structure of this formula, so none was compared.", "Without spin–orbit coupling, a narrow gap in r²SCAN+rVV10 of a compound of Sb, Te, Hg or Tl can be too wide as well as too narrow.", "With spin–orbit coupling a gap in r²SCAN+rVV10 is usually too narrow, so it needn't be nearer the real one than the gap without."], "structure": {"cell": {"a": 4.613, "c": 43.31}, "sites": [["Ca", "6c", 0, 0, 0.0885], ["Cd", "6c", 0, 0, 0.311], ["Sb", "6c", 0, 0, 0.3796], ["I", "6c", 0, 0, 0.2059]], "relaxed_in": "r²SCAN+rVV10", "before_relaxation": {"source": "a calculated one from the Alexandria database", "space_group": "R-3m", "cell": {"a": 4.678, "c": 45.057}, "sites": [["Ca", "6c", 0, 0, 0.0859], ["Cd", "6c", 0, 0, 0.3114], ["Sb", "6c", 0, 0, 0.3784], ["I", "6c", 0, 0, 0.2101]]}}, "values": {"formation_energy_eV_per_atom": -1.045, "energy_above_hull_meV_per_atom": 9, "cohesive_energy_eV_per_atom": 2.99, "band_gap_eV": 1.11, "gap_is_direct": false, "least_direct_gap_eV": 1.13, "density_g_per_cm3": 5.01, "volume_Å3_per_atom": 33.26, "magnetic_order": "none", "formation_energy_with_spin_orbit_eV_per_atom": -1.038, "band_gap_with_spin_orbit_eV": 0.91, "least_direct_gap_with_spin_orbit_eV": 0.93, "dimensions_of_bonding": 2, "is_polar": false, "nearest_neighbours_Å": {"Cd–Sb": 2.86, "Ca–I": 3.15}, "neighbours": {"Ca": "3 I at 3.15 Å and 3 Sb at 3.23 Å", "Cd": "4 Sb (3 at 2.86 and 1 at 2.97 Å) and 3 Cd at 3.29 Å", "Sb": "4 Cd (3 at 2.86 and 1 at 2.97 Å) and 3 Ca at 3.23 Å", "I": "3 Ca at 3.15 Å [ICa₃ trigonal pyramid]"}, "shortest_distances_of_other_pairs_Å": {"Ca–Cd": 3.91}, "lowest_mixture_of_other_formulas": [{"formula": "CaCd2Sb2", "space_group": "P-3m1", "share_of_atoms": 0.625, "formation_energy_eV_per_atom": -0.578, "structure_is_from": "the Materials Project"}, {"formula": "CaI2", "space_group": "P-3m1", "share_of_atoms": 0.375, "formation_energy_eV_per_atom": -1.849, "structure_is_from": "the Materials Project"}], "energy_above_that_mixture_meV_per_atom": 9}, "notes_on_the_results": {"notes": ["Through its 3 I, Ca shares corners with 6 Ca (Ca–I–Ca 94°). That count leaves out Cd and Sb.", "The strongest bonds, judged by their lengths, form layers, and the shortest contact between those is I–I at 4.32 Å.", "The formation energy is relative to fcc Ca, hcp Cd, rhombohedral Sb and solid I₂.", "No moments survive from a start with parallel spins.", "The band gap is indirect, from Γ to the zone-boundary point k = (0, 0, 1.5). At their nearest, the two edges' k-points lie 0.22 Å⁻¹ apart. The least direct gap lies at the zone-boundary point k = (0, 0, 1.5). Here k is in the reciprocal axes of the conventional cell."]}, "run_times": {"relaxation_and_ground_state": ["The learned potential PET-MAD, first guess at the structure, which DFT may not use (8 atoms): 19 s on 4 vCPUs (Intel Xeon).", "r²SCAN+rVV10 single point, 2 runs (8 atoms): 7 s (25 k-points) and 8 s (49 k-points, spin-polarised) on 4 vCPUs (AMD EPYC).", "r²SCAN+rVV10 relaxation (8 atoms, 49 k-points, 7 steps): 16 s on 4 vCPUs (AMD EPYC).", "r²SCAN+rVV10 relaxation (8 atoms, 169 k-points, 5 steps): 12 s on 16 vCPUs (AMD EPYC).", "r²SCAN+rVV10 single point with band energies, 2 runs (8 atoms, 49 k-points): 8 s (bands at 8 k-points) and 13 s (bands at 41 k-points) on 4 vCPUs (AMD EPYC).", "r²SCAN+rVV10+SOC single point with band energies (8 atoms, 25 k-points, bands at 6 k-points): 18 s on 4 vCPUs (Intel Xeon).", "r²SCAN+rVV10+SOC single point with band energies (8 atoms, 25 k-points, with a search for the band edges over many further k-points): 12 s on 16 vCPUs (AMD EPYC).", "Together these used 12 vCPU-minutes."]}}